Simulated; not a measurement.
{"formula": "YNiP", "space_group": "P6_3/mmc", "property": "plasma frequency and Fermi velocity", "method": {"name": "r²SCAN", "program": "The DFT code and BoltzTraP2 26.3.1", "known_error": "In our tests on 28 metals, its plasma frequencies missed the measured ones by 13% in the median and were mostly too high, most of all in the magnets Fe and FeSn, at 1.7 and 2.6 times the measured."}, "notes": ["BoltzTraP2 interpolated the bands from 14520 irreducible k-points. The sums over the Fermi surface are at 300 K, without spin–orbit coupling. The plasma frequency is Drude's, unscreened. All electrons are taken to have one mean free path λ, which isn't calculated. Correlations that make electrons heavier are left out.", "The remaining notes are on the crystal's structure and ground state.", "A crystal with this formula and space group has been made, but this one began from another, predicted structure, and needn't have the same arrangement of atoms."], "values": {"plasma_frequency_eV": 3.89, "rms_fermi_velocity_1e5_m_per_s": 4.25, "resistivity_times_mean_free_path_1e-16_ohm_m2": 15.0, "lowest_plasma_frequency_eV": 2.78, "highest_plasma_frequency_eV": 4.34, "resistivity_times_mean_free_path_along_best_axis_1e-16_ohm_m2": 12.8, "resistivity_times_mean_free_path_along_worst_axis_1e-16_ohm_m2": 23.1}, "structure": {"cell": {"a": 3.862, "c": 7.81}, "sites": [["Y", "2a", 0, 0, 0], ["Ni", "2c", "1/3", "2/3", 0.25], ["P", "2d", "1/3", "2/3", 0.75]], "relaxed_in": "r²SCAN", "starting_structure": "a calculated one from the Alexandria database"}, "ground_state": {"method": "r²SCAN", "program": "dft", "energy_above_hull_meV_per_atom": 0, "magnetic_order": "none"}, "notes_on_the_results": {"notes": ["The plasma frequency is 4.34 eV in the ab plane and 2.78 along c, with a root mean square of 3.89. On their own k-mesh, these sums have 0.54 states per eV and atom at the Fermi level.", "The resistivity times λ is 12.8 × 10⁻¹⁶ Ω m² in the ab plane and 23.1 along c, with a harmonic mean of 15.0."]}, "run_times": {"this_property": ["r²SCAN single point with band energies, 8 runs (6 atoms, 500 k-points): from 7 s (bands at 76 k-points) to 19 s (bands at 320 k-points) on 4 vCPUs, summing to 2.0 min.", "r²SCAN single point with band energies, 15 runs (6 atoms, 500 k-points): from 7 s (bands at 427 k-points) to 24 s (bands at 2,074 k-points) on 16 vCPUs, summing to 3.6 min.", "BoltzTraP2, band interpolation and Boltzmann transport, 5 runs (6 atoms, 6 bands): from 6 s (165 irreducible k-points) to 64 s (2,704 irreducible k-points) on 4 vCPUs (AMD EPYC), summing to 96 s.", "BoltzTraP2, band interpolation and Boltzmann transport, 2 runs (6 atoms, 6 bands): 4.5 min (6,936 irreducible k-points) and 22 min (14,520 irreducible k-points) on 32 vCPUs (Intel Xeon).", "Together these used 15 vCPU-hours."]}}